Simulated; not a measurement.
{"formula": "Ba2ZnRhO6", "space_group": "Fm-3m", "property": "relaxed structure and formation energy", "method": {"name": "r²SCAN", "program": "dft", "known_error": "On oxides and halides in our tests, it missed measured formation enthalpies by 0.07 eV per atom and volumes by 1% on average. Its competing phases and elements may have used any of our builds. Put on one zero, their energies agreed within 0.13 meV per atom in nine of ten, but about one magnetic run in fifty ended in another state."}, "notes": ["A learned potential took the relaxation's first steps, and DFT finished it. No distortion of lower symmetry was looked for, except any that an order of spins or orbitals brings, so the crystal may be unstable against one.", "The hull is built from a list of measured and predicted phases of these elements, in the same method. Most of those were relaxed by a learned potential and then loosely by DFT, which in a few left the potential's cell as it was.", "In our tests the cohesive energies of 22 transition metals missed by 0.4 eV per atom on average, and a compound carries its elements' errors in proportion.", "The formation energy is relative to bcc Ba, hcp Zn, fcc Rh and O₂ molecules.", "Our list of phases has no other structure of this formula, so none was compared.", "Its gap is called direct or indirect in the zone of the magnetic cell, which is twice as large as the crystal's primitive cell and folds its bands.", "The calculation leaves out spin–orbit coupling, which is strong on Rh, and can change or remove the moments, and with them the order and any gap.", "r²SCAN can choose the wrong magnetic order, or give one to a crystal that really has none."], "caution": "Some of these results are doubtful; see the notes after them.", "values": {"formation_energy_eV_per_atom": -1.896, "energy_above_hull_meV_per_atom": 0, "cohesive_energy_eV_per_atom": 4.7, "band_gap_eV": 0.49, "gap_is_direct": true, "least_direct_gap_eV": 0.49, "density_g_per_cm3": 6.81, "volume_Å3_per_atom": 13.14, "magnetic_order": "antiferromagnetic", "kind_of_order_is_decided_in_this_method": true, "net_moment_μB_per_formula_unit": 0.0, "dimensions_of_bonding": 3, "is_polar": false, "nearest_neighbours_Å": {"Rh–O": 1.94, "Zn–O": 2.09, "Ba–O": 2.85}, "neighbours": {"Ba": "12 O at 2.85 Å [BaO₁₂ cuboctahedron]", "Zn": "6 O at 2.09 Å [ZnO₆ octahedron]", "Rh": "6 O at 1.94 Å [RhO₆ octahedron]", "O": "1 Rh at 1.94 Å, 1 Zn at 2.09 Å (Rh–O–Zn 180°) and 4 Ba at 2.85 Å"}, "shortest_distances_of_other_pairs_Å": {"Ba–Zn": 3.49, "Ba–Rh": 3.49}, "lowest_mixture_of_other_formulas": [{"formula": "Ba9Rh8O27", "space_group": "P1", "share_of_atoms": 0.339, "formation_energy_eV_per_atom": -1.837, "structure_is_from": "the Materials Project"}, {"formula": "BaO2", "space_group": "I4/mmm", "share_of_atoms": 0.254, "formation_energy_eV_per_atom": -2.087, "structure_is_from": "the Materials Project"}, {"formula": "Ba6Rh5O16", "space_group": "Cmce", "share_of_atoms": 0.208, "formation_energy_eV_per_atom": -1.955, "structure_is_by_analogy": true}, {"formula": "ZnO", "space_group": "P6_3mc", "share_of_atoms": 0.2, "formation_energy_eV_per_atom": -1.636, "structure_is_from": "the Materials Project"}], "energy_above_that_mixture_meV_per_atom": -11}, "structure": {"cell": {"a": 8.07}, "sites": [["Ba", "8c", 0.25, 0.25, 0.25], ["Zn", "4a", 0, 0, 0], ["Rh", "4b", 0.5, 0.5, 0.5], ["O", "24e", 0.2595, 0, 0]], "relaxed_in": "r²SCAN", "before_relaxation": {"source": "a calculated one from the Alexandria database", "space_group": "Fm-3m", "cell": {"a": 8.195}, "sites": [["Ba", "8c", 0.25, 0.25, 0.25], ["Zn", "4a", 0, 0, 0], ["Rh", "4b", 0.5, 0.5, 0.5], ["O", "24e", 0.2586, 0, 0]]}}, "notes_on_the_results": {"notes": ["Through its 12 O, Ba shares faces with 6 Ba, 4 Zn and 4 Rh, and corners with 12 Ba. Through its 6 O, Zn shares faces with 8 Ba, and corners with 6 Rh. Through its 6 O, Rh shares faces with 8 Ba, and corners with 6 Zn.", "Without a U, the gap in r²SCAN of a compound with moments on an open d shell can be several times too narrow."]}, "run_times": {"relaxation_and_ground_state": ["The learned potential PET-MAD, first guess at the structure, which DFT may not use (10 atoms): 11 s on 4 vCPUs (AMD EPYC).", "r²SCAN single point, 9 runs: from 7 s (10 atoms, 5×5×5 k-mesh, light settings) to 21 s (20 atoms, 108 k-points, spin-polarised, light settings) on 4 vCPUs (AMD EPYC), summing to 2.2 min.", "r²SCAN single point (20 atoms, 150 k-points, spin-polarised): 13 s on 16 vCPUs (AMD EPYC).", "r²SCAN relaxation (10 atoms, 7×7×7 k-mesh, spin-polarised, 5 steps): 9 s on 16 vCPUs (AMD EPYC).", "r²SCAN single point with band energies, 3 runs (20 atoms, 150 k-points, spin-polarised): from 12 s (bands at 11 k-points) to 23 s (bands at 79 k-points) on 16 vCPUs (AMD EPYC), summing to 48 s.", "Together these used 28 vCPU-minutes."]}}